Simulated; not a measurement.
{"formula": "YTi2Ge2", "space_group": "I4/mmm", "property": "electric field gradients and quadrupole couplings", "method": {"name": "r²SCAN", "program": "dft", "known_error": "In our tests on 74 crystals, none a known magnet or with a U, 83 quadrupole couplings lay typically 10% from the measured ones, but small ones can be far off, and in four salts with nearly degenerate d orbitals Fe's Mössbauer splittings were mostly 1.6 to 3 times too large."}, "notes": ["The gradients are for atoms at rest. Vzz is the tensor's principal value of largest size. A coupling is the size of eQVzz/h, for the isotope's tabulated quadrupole moment Q (Stone, IAEA, INDC(NDS)-0833, 2021).", "The gradients are those of the magnetic state, whose order, uneven filling of the orbitals or slight distortion can give a site a gradient or an asymmetry that the structure's symmetry forbids. Where it makes a site's atoms differ, the largest is given. An NQR line leaves out the hyperfine field of that order, which would split it.", "The remaining notes are on the crystal's structure and ground state.", "r²SCAN can give a metal moments that are too large, or that the real one lacks, and can choose the wrong order."], "caution": "Some of these results are doubtful; see the notes after them.", "values": {"sites": {"Y": {"Vzz_1e21_V_per_m2": -6.23, "asymmetry": 0.0}, "Ti": {"Vzz_1e21_V_per_m2": 0.29, "asymmetry": 0.0, "Vzz_axis": "along c", "isotope": "49Ti", "quadrupole_coupling_size_MHz": 1.72, "highest_NQR_line_MHz": 0.368}, "Ge": {"Vzz_1e21_V_per_m2": 7.77, "asymmetry": 0.0, "isotope": "73Ge", "quadrupole_coupling_size_MHz": 36.8, "highest_NQR_line_MHz": 6.14}}}, "structure": {"cell": {"a": 4.058, "c": 11.721}, "sites": [["Y", "2a", 0, 0, 0], ["Ti", "4d", 0, 0.5, 0.25], ["Ge", "4e", 0, 0, 0.3932]], "relaxed_in": "r²SCAN", "starting_structure": "a calculated one from the Open Quantum Materials Database"}, "ground_state": {"method": "r²SCAN", "program": "dft", "energy_above_hull_meV_per_atom": 70, "magnetic_order": "antiferromagnetic"}, "notes_on_the_results": {"notes": ["At Ti, a coarser mesh of k-points changes the gradient by 8%.", "At Y and Ge, a coarser mesh of k-points may change the gradient by up to a quarter, or by 0.04 × 10²¹ V/m² where it is small."]}, "run_times": {"this_property": ["r²SCAN single point with electric field gradients, 2 runs (10 atoms, spin-polarised): 19 s (968 k-points) and 35 s (1,960 k-points) on 16 vCPUs (AMD EPYC)."]}}